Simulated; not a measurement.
{"formula": "SrRh3Ge2", "space_group": "Imma", "property": "optical response and colour of a metal", "method": {"name": "r²SCAN", "program": "dft", "known_error": "In our tests on 21 metals, its reflectance near 633 nm missed the measured one by 4 percentage points in the median, but by 19 to 28 in copper, TiN and AuAl₂, and in an earlier test by 38 in VN."}, "notes": ["The spectrum is that of independent particles, without local fields or spin–orbit coupling. The free electrons' damping isn't calculated, but taken as 0.1 eV. The transitions between bands are smeared by 0.1 eV, and their lifetimes, which would smooth peaks and dips, are left out.", "A reflectance is a flat surface's at normal incidence, and the colour is that of its mirror reflection in daylight. They and ε are means over polarisations. The film is free-standing and has that mean ε, and the sunlight is AM1.5G. The sphere is far smaller than the wavelength, and a value for a range is a mean over photon energy.", "The lowest plasmon is taken as the first energy at which ε₁ rises through zero with an ε₂ under 2, or under 5 if that zero is sharp. The strongest peak of energy loss can lie far higher. Over 8 eV ε₁ often grazes zero, so the plasmon can be many eV wide, and another zero could have counted. Its energy hasn't been tested against measurement."], "structure": {"cell": {"a": 7.338, "b": 9.966, "c": 5.75}, "sites": [["Sr", "4e", 0, 0.25, 0.7286], ["Rh", "4c", 0.25, 0.25, 0.25], ["Rh", "8f", 0.2734, 0, 0], ["Ge", "8h", 0, 0.081, 0.2165]], "relaxed_in": "r²SCAN", "starting_structure": "a calculated one, made by putting other elements into a structure from the Materials Project or the Crystallography Open Database and relaxing it with the learned potential PET-OMat"}, "values": {"unscreened_plasma_energy_of_free_electrons_eV": 4.07, "least_unscreened_plasma_energy_over_polarisations_eV": 2.13, "polarisation_of_plasmon_and_onset": "along a", "lowest_plasmon_eV": 16.1, "interband_onset_eV": null, "reflectance_percent": {"450 nm": 46, "550 nm": 57, "633 nm": 56, "650 nm": 56}, "permittivity_at_633_nm": {"ε1": -1.2, "ε2": 19}, "interband_ε2": {"0.5 eV": 33, "0.75 eV": 18, "1 eV": 18, "1.25 eV": 20, "1.5 eV": 23, "2 eV": 19, "3 eV": 8.5, "5 eV": 6.5}, "plasmonic_quality_−ε1/ε2_at_633_nm": 0.06, "colour_CIELAB": {"L*": 80, "a*": -3, "b*": 10, "C*": 10}, "sunlight_absorbed_by_an_opaque_piece_percent": 44, "daylight_through_a_10_nm_film_percent": 28, "width_of_hyperbolic_range_eV": 0.0, "absorption_of_a_small_sphere_in_water_um2_per_um3": {"400 to 700 nm": 21, "700 to 1350 nm": 5.0}, "mean_interband_ε2_from_800_to_2500_nm": 21}, "ground_state": {"method": "r²SCAN", "program": "dft", "energy_above_hull_meV_per_atom": 0, "magnetic_order": "none"}, "notes_on_the_results": {"notes": ["The free electrons' plasma energy is 4.07 eV (6.3 along a, 2.4 along b and 2.1 along c). The plasmon is given for light polarised along a, where the crystal conducts best. That polarisation's ε₁ first rises through zero at 4.30 eV, but with an ε₂ of 6.2 that is too damped to count as a plasmon. The lowest zero that is sharp, or has little loss, is the plasmon at 16.10 eV.", "Up to 8 eV, the mean ε₂ of the transitions between bands has a local peak of 24 at 1.4 eV. For light polarised along a, the ε₂ of the transitions between bands is already over 1 at 0.3 eV, the lowest energy that is looked at, so no onset is given. A clear window, in which it stays under 1 just above the plasmon, is looked for only where the plasmon lies under 5 eV.", "At 633 nm, by axis, ε is −8.9 + 16i along a, 3.1 + 22i along b and 2.2 + 20i along c. Depending on the polarisation, it reflects 63% along a, 53% along b and 52% along c, a contrast of 12 points by the unrounded values.", "The absorption of a small sphere of it in water has no strong, clear peak between 0.5 and 5 eV, but rises to 51 μm² per μm³ by 5 eV. The sphere's plasmon needs ε₁ near −3.5 and a small ε₂.", "From 5.65 eV to 8 eV, the highest that is looked at, ε₁ is negative for one polarisation and positive for another, and that is the widest of several such stretches. But to count as hyperbolic it has to be larger in size than ε₂ in both, and no such range is 0.05 eV wide. Within that stretch it comes nearest at 7.84 eV, where ε is −1.1 + 4.9i along a, 1.0 + 4.4i along b and 0.90 + 4.7i along c."]}, "run_times": {"this_property": ["r²SCAN single point with independent-particle optics (12 atoms, 360 k-points, 193 bands, k·p interpolation between the k-points): 5.3 min on 4 vCPUs (Intel Xeon)."]}}